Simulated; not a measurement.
{"formula": "SrTiIrO6", "space_group": "P312", "property": "piezoelectric response", "method": {"name": "r²SCAN, from the Berry phases and stresses of strained cells, the Born charges and the vibrations at Γ, at 0 K, with those charges from Berry phases, and with the electronic permittivity in HSE06, in its magnetic order and averaged over that order's domains", "program": "dft", "known_error": "In our tests of r²SCAN on three crystals like wurtzite, d₃₃ was 2 to 20% from the measured one, and a soft crystal's coefficients, or those whose electrons' and atoms' parts largely cancel, can be much further off; none of those tests was on a magnet."}, "notes": ["Perturbation theory here doesn't take r²SCAN with spin, so the electronic permittivity, on which k² and g rest in part, is HSE06's. In our tests HSE06's electronic permittivity was 5% below the measured one in MnO, and 7 to 25% below PBEsol+U's in four oxides.", "The coefficients are the independent ones of one structural domain, in Voigt's notation, with x along a and y in the plane of a and b. e is for a held strain, and d for a free crystal. Both change sign in the inverted crystal.", "The values leave out spin–orbit coupling.", "The remaining notes are on the crystal's structure and ground state.", "With spin–orbit coupling a gap in r²SCAN is usually too narrow, so it needn't be nearer the real one than the gap without.", "The magnetic orders were compared without spin–orbit coupling, which is strong on Ir, and can change which is lowest.", "r²SCAN can choose the wrong magnetic order, or give one to a crystal that really has none."], "caution": "Some of these results are doubtful; see the notes after them.", "values": {"largest_longitudinal_e_C_per_m2": 0.55, "largest_longitudinal_d_pC_per_N": 5.4, "largest_shear_d_pC_per_N": 10.8, "size_of_hydrostatic_d_pC_per_N": 0.0, "largest_longitudinal_g_mV_m_per_N": 16.9, "largest_thickness_coupling_k2_percent": 0.5, "largest_shear_thickness_coupling_k2_percent": 1.8, "largest_clamped_film_e31f_C_per_m2": 0.84, "largest_harvesting_figure_GPa": 2.2, "e_C_per_m2": {"e14": -0.13, "e22": 0.55}, "d_pC_per_N": {"d14": 1.4, "d22": 5.4}, "elastic_constants_GPa": {"C11": 213, "C12": 106, "C13": 65.4, "C33": 111, "C44": 41.0, "C15": -17.6}}, "structure": {"cell": {"a": 5.158, "c": 5.371}, "sites": [["Sr", "1a", 0, 0, 0], ["Ti", "1d", "1/3", "2/3", 0.5], ["Ir", "1f", "2/3", "1/3", 0.5], ["O", "6l", 0.3787, 0.0051, 0.6996]], "relaxed_in": "r²SCAN", "starting_structure": "a calculated one from the Alexandria database"}, "ground_state": {"method": "r²SCAN", "program": "dft", "energy_above_hull_meV_per_atom": 39, "magnetic_order": "antiferromagnetic", "kind_of_order_is_decided_in_this_method": false}, "notes_on_the_results": {"notes": ["The longitudinal e is largest in size along the lattice's [1 −1 0], at +0.55 C/m². Of that, +0.14 comes from the electrons with the atoms held, and +0.41 from the atoms' shifts, to which the vibration at 251 cm⁻¹ (53% O and 46% Ti, by kinetic energy) gives +0.73.", "A plate's most nearly longitudinal thickness vibration has a coupling k² of up to 0.5%, with the plate's normal along the lattice's [1 −1 0]. Along it, the static permittivity with the cell held is 35.3, and the stiffness against stretching is 213 GPa. A shear thickness vibration's k² is up to 1.8%, with the normal along (x, y, z) = (−0.99, 0.00, 0.10). Its motion is along (x, y, z) = (0.00, 1.00, 0.00), with an e of 0.53 C/m² in size and a stiffness at zero field of 49.9 GPa. The static permittivity along that normal is 35.0.", "In a film that its substrate holds in the plane, the transverse coefficient e₃₁,f, which is the charge on its faces for a stretch in the plane, is up to 0.84 C/m² in size, with the film's normal along the lattice's [1 −1 0]. With that normal, e₃₁,f is −0.84 C/m² for a stretch along (x, y, z) = (0.50, 0.86, 0.13), against −0.16 for one across that. Of the −0.84, −0.20 comes from the electrons with the atoms held, and −0.64 from the atoms' shifts, to which the vibration at 251 cm⁻¹ (53% O and 46% Ti, by kinetic energy) gives −1.17. The harvesting figure e₃₁,f²/ε is up to 2.2 GPa, with the normal along the lattice's [1 −1 0], where the film's relative permittivity is 35.4.", "In size, the largest longitudinal d is 5.4 pC/N, along the lattice's [1 −1 0]. The largest voltage coefficient g of a plate with electrodes on its faces, which is d over the free crystal's permittivity, both along its normal, is 16.9 mV m/N, along the lattice's [1 −1 0]. The largest shear coefficient of any cut is 10.8 pC/N in size, with the field along (x, y, z) = (−1.00, 0.00, 0.07), and the shear in a plane that contains the field. The crystal isn't polar, so an equal pressure on all sides gives no polarisation.", "The lowest vibration at Γ, at 9 cm⁻¹, is too near zero to tell whether the crystal would distort.", "For comparison, the crystal was relaxed again and calculated wholly in PBEsol, with a U of 2.5 eV on Ir. Its volume there is 1.1% smaller. Its gap on the k-mesh is then 0.76 eV. That gives a largest longitudinal e of 0.55 C/m² and d of 6.0 pC/N. That relaxation, and any run in PBEsol with phonons or Berry phases, count in this record's times, but not in its values.", "The remaining notes are on the crystal's structure and ground state.", "The magnetic order is undecided, since the states that were compared may fill their orbitals differently.", "Without a U, the gap in r²SCAN of a compound with moments on an open d shell can be several times too narrow."]}, "run_times": {"this_property": ["r²SCAN finite-difference Γ-point phonons with their ground state (18 atoms, 96 k-points, spin-polarised): 7.7 min on 16 vCPUs (Intel Xeon).", "r²SCAN single point with Berry-phase polarisation, 37 runs (18 atoms, spin-polarised): from 23 s (324 k-points) to 1.8 min (175 k-points) on 16 vCPUs, summing to 29 min.", "HSE06 single point (18 atoms, 36 k-points, spin-polarised): 46 s on 16 vCPUs (Intel Xeon).", "HSE06 DFPT permittivity and Born charges with their ground state (18 atoms, 36 k-points, further k-points of its own for the field's response, spin-polarised): 3.4 min on 32 vCPUs (AMD EPYC).", "PBEsol+U single point (18 atoms, 36 k-points, spin-polarised): 15 s on 4 vCPUs (AMD EPYC).", "PBEsol+U single point, 2 runs (18 atoms, spin-polarised): 14 s (175 k-points) and 18 s (192 k-points) on 16 vCPUs (AMD EPYC).", "PBEsol+U relaxation (18 atoms, 90 k-points, spin-polarised, 5 steps): 22 s on 16 vCPUs (AMD EPYC).", "PBEsol+U single point with band energies, 2 runs (18 atoms, 175 k-points, spin-polarised): 16 s (bands at 16 k-points) and 40 s (bands at 162 k-points) on 16 vCPUs (AMD EPYC).", "PBEsol+U DFPT Γ-point phonons, permittivity and Born charges with their ground state (18 atoms, 175 k-points, further k-points of its own for the field's response, spin-polarised): 4.0 min on 16 vCPUs (Intel Xeon).", "PBEsol+U single point with Berry-phase polarisation, 9 runs (18 atoms, 324 k-points, spin-polarised): 18 to 47 s each on 16 vCPUs, summing to 3.9 min.", "Together these used 14 vCPU-hours."]}}